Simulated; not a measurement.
{"material": "P6₃/mmc Tb(0001) on Pnnm Pd₂B(110)", "family": "joints between two conductors", "design": {"substrate": "Pd2B", "film": "Tb", "fit": 1}, "method": "One abrupt interface between two stoichiometric slabs in vacuum, at 0 K, with the film strained to the substrate. Indices are on the axes of each space group's standard setting. Each crystal was relaxed beforehand in r²SCAN+rVV10 in VASP. The learned potential PET-MAD ranked its faces and endings, and with D3 chose the arrangement, and but for magnetic metals and some other magnets set the film's thinning and inner displacements and each slab's far face, which DFT holds as they are. r²SCAN+rVV10 in our DFT code (PAW, 480 eV, dipole correction) relaxed up to 6 Å on each side of the interface, and the same atoms of each slab alone, for up to three pairs of endings. The values are those of the pair with the highest work of separation less the cost of its two cuts, which is the potential's less what the bare slabs gain in DFT.", "check_against_measurements": {"summary": "The works were compared with published values for 30 pairs. The 6 pairs of solid elements, whose values rest on estimated surface energies, were 0.27 J/m² off (root mean square), but the 24 of a metal on a carbide, nitride or boride, mostly measured as liquid drops and then raised by 28% (the median by which the solid metals' calculated surface energies exceed their liquids' measured surface tensions), were 1.3 J/m² too high on average, and their differences hardly beat predicting none (1.15 against 1.26 J/m²). The work functions of 41 faces, nearly all of elements, were 0.31 eV off, and 0.11 eV too low on average. Works between other compounds, and the distance, are unchecked. About a fifth of the library was added after this comparison: most of its magnets, ordered alloys and semimetals, every crystal of over 24 atoms, and those with Pr, Nd or a noble gas.", "properties": {"work of separation": {"bar": "missed, with an error in a change of 1.18 J/m², against a bar of 0.45 and 1.44 for predicting no change", "least_change_taken_as_resolved": "1.45 J/m²"}, "contact potential": {"bar": "missed, with an error in a change of 0.41 eV, against a bar of 0.30 and 0.82 for predicting no change", "least_change_taken_as_resolved": "0.45 eV"}}}, "known_limit": "Where our DFT code holds a lanthanide's 4f shell in the core, it uses pslibrary's PAW files with an added f projector. That projector was set by agreement with VASP, so a repeat in VASP isn't wholly independent.", "warnings": ["The 4f electrons of Tb are held in the core, as for a trivalent atom, by pslibrary's PAW files with an added f projector that was set by agreement with VASP.", "Nothing tests how far the two crystals would react in time, or whether this interface could be grown. Other faces, endings or oxygen contents can give very different values."], "substrate": {"formula": "Pd2B", "space_group": "Pnnm", "lattice_lengths_A": [4.702, 5.133, 3.137], "face": "(110)", "cells_in_the_ending": 1, "outer_planes_before_relaxing": "Pd, Pd at 1.1 Å, B₂ at 1.4 Å, Pd at 1.7 Å", "on_the_relaxed_bare_face": "each element's outermost atom lies at a depth of 0.0 Å for Pd and 1.2 Å for B", "bare_work_function_eV": 4.38}, "film": {"formula": "Tb", "space_group": "P6_3/mmc", "lattice_lengths_A": [3.636, 3.636, 5.632], "face": "(0001)", "cells_in_the_ending": 1, "outer_planes_before_relaxing": "Tb, Tb at 2.8 Å", "note": "The lattice lengths are the unstrained crystal's, and the bare levels the strained film's.", "bare_work_function_eV": 3.41}, "fit": "4 cells of Tb(0001) on 2 of Pd₂B(110), with [1-100] along [001], in 43.7 Å² and 68 atoms; the film is strained by −0.4% and −4.3% in the plane and +1.9% along its normal", "values": {"work_of_separation_J_per_m2": 3.37, "shortest_distance_across_A": 2.76, "contact_potential_eV": -0.97}, "standard_errors": {}, "definitions": {"work_of_separation_J_per_m2": "The energy to part the interface into two relaxed slabs, with the film still strained.", "shortest_distance_across_A": "The shortest distance between an atom of the substrate and one of the film.", "contact_potential_eV": "The film's work function less the substrate's, on the bare faces that join."}, "search": ["the learned potential PET-MAD, with D3's dispersion, relaxed 32 placings, and has a work of separation of 3.34 J/m² for this one", "Pd₂B ends, before relaxing and in one cell of its face, in Pd, Pd at 1.1 Å, B₂ at 1.4 Å, Pd at 1.7 Å", "Tb ends, before relaxing and in one cell of its face, in Tb, Tb at 2.8 Å", "the potential has no spin, and was given Y in place of Tb"], "other_endings": [], "bonding": "shortest distance across 2.76 Å (Tb–Pd, the film's atom first); contacts within 1.17 times their covalent radii and 0.7 Å of both atoms' shortest: Tb–Pd 32.1 per nm² at 2.76–3.19 Å, Tb–B 9.2 per nm² at 3.05–3.14 Å", "structure": {"cell_A": [[6.274, 0.0, 0.0], [0.0, 6.961, 0.0], [0.0, 0.0, 40.32]], "symbols": "Pd Pd B B Pd Pd Pd Pd B B Pd Pd Pd Pd B B Pd Pd Pd Pd B B Pd Pd Pd Pd B B Pd Pd Pd Pd B B Pd Pd Pd Pd B B Pd Pd Pd Pd B B Pd Pd Tb Tb Tb Tb Tb Tb Tb Tb Tb Tb Tb Tb Tb Tb Tb Tb Tb Tb Tb Tb", "substrate_atoms": 48, "positions_from_the_learned_potential_A": [[6.27, 6.24, 7.0], [1.57, 3.93, 7.99], [6.27, 2.57, 8.23], [1.57, 6.07, 8.29], [1.57, 1.24, 8.57], [0.0, 5.86, 9.72], [6.27, 3.07, 10.35], [1.57, 0.76, 11.42], [6.27, 6.35, 11.75], [1.57, 2.87, 11.74], [1.57, 4.98, 12.06], [0.0, 2.68, 13.13], [0.0, 6.85, 13.81], [1.57, 4.58, 14.89], [6.27, 3.21, 15.16], [1.57, 6.69, 15.24], [1.56, 1.85, 15.58], [6.25, 6.58, 16.61], [6.24, 3.69, 17.2], [1.57, 1.26, 19.2], [6.26, 6.96, 18.82], [1.56, 3.35, 18.52], [1.56, 5.52, 18.6], [0.01, 3.45, 19.97], [3.14, 6.24, 7.0], [4.7, 3.93, 7.99], [3.13, 2.57, 8.23], [4.7, 6.07, 8.29], [4.7, 1.24, 8.57], [3.14, 5.86, 9.72], [3.14, 3.07, 10.35], [4.71, 0.76, 11.42], [3.14, 6.35, 11.75], [4.7, 2.87, 11.74], [4.71, 4.98, 12.06], [3.14, 2.68, 13.13], [3.14, 6.85, 13.81], [4.7, 4.57, 14.83], [3.14, 3.2, 15.16], [4.7, 6.67, 15.2], [4.7, 1.84, 15.47], [3.16, 6.58, 16.62], [3.16, 3.68, 17.2], [4.7, 1.39, 18.31], [3.15, 6.96, 18.83], [4.7, 3.52, 18.6], [4.7, 5.66, 19.21], [3.11, 3.46, 19.98], [4.88, 4.42, 33.32], [5.97, 2.68, 30.53], [4.89, 4.43, 27.62], [5.87, 2.71, 24.83], [4.72, 4.53, 22.13], [4.88, 0.94, 33.32], [5.97, 6.16, 30.53], [4.89, 0.95, 27.62], [6.09, 6.3, 24.62], [4.72, 1.07, 21.23], [1.74, 6.16, 33.32], [2.83, 4.42, 30.53], [1.75, 6.17, 27.62], [2.71, 4.39, 24.82], [1.6, 5.86, 21.38], [1.74, 2.68, 33.32], [2.83, 0.94, 30.53], [1.75, 2.69, 27.62], [2.97, 0.8, 24.65], [1.57, 2.39, 22.15]], "relaxed_positions_A": [[6.27, 6.24, 7.0], [1.57, 3.93, 7.99], [6.27, 2.57, 8.23], [1.57, 6.07, 8.29], [1.57, 1.24, 8.57], [0.0, 5.86, 9.72], [6.27, 3.07, 10.35], [1.57, 0.76, 11.42], [6.27, 6.35, 11.75], [1.57, 2.87, 11.74], [1.57, 4.98, 12.06], [0.0, 2.68, 13.13], [0.0, 6.85, 13.81], [1.56, 4.59, 14.95], [6.27, 3.2, 15.16], [1.57, 6.69, 15.23], [1.57, 1.83, 15.51], [6.25, 6.61, 16.62], [6.24, 3.58, 17.23], [1.56, 1.22, 19.19], [6.26, 6.92, 18.81], [1.56, 3.31, 18.54], [1.56, 5.48, 18.54], [0.02, 3.43, 20.02], [3.14, 6.24, 7.0], [4.7, 3.93, 7.99], [3.13, 2.57, 8.23], [4.7, 6.07, 8.29], [4.7, 1.24, 8.57], [3.14, 5.86, 9.72], [3.14, 3.07, 10.35], [4.71, 0.76, 11.42], [3.14, 6.35, 11.75], [4.7, 2.87, 11.74], [4.71, 4.98, 12.06], [3.14, 2.68, 13.13], [3.14, 6.85, 13.81], [4.7, 4.58, 14.88], [3.13, 3.2, 15.16], [4.7, 6.67, 15.21], [4.7, 1.82, 15.43], [3.15, 6.6, 16.62], [3.15, 3.58, 17.23], [4.69, 1.35, 18.34], [3.14, 6.92, 18.82], [4.69, 3.5, 18.63], [4.7, 5.63, 19.18], [3.09, 3.45, 20.02], [4.9, 4.37, 33.21], [5.99, 2.63, 30.43], [4.91, 4.38, 27.51], [5.92, 2.66, 24.81], [4.74, 4.54, 22.15], [4.9, 0.89, 33.21], [5.99, 6.11, 30.43], [4.91, 0.9, 27.51], [6.14, 6.25, 24.62], [4.72, 1.12, 21.18], [1.76, 6.11, 33.21], [2.85, 4.37, 30.43], [1.78, 6.12, 27.51], [2.77, 4.36, 24.81], [1.58, 5.81, 21.28], [1.76, 2.63, 33.21], [2.85, 0.89, 30.43], [1.78, 2.64, 27.51], [3.02, 0.77, 24.63], [1.59, 2.37, 22.17]], "largest_force_eV_per_A": 0.075}, "run_times": ["structure search with the learned potential PET-MAD and D3 (68 atoms): 116 s on 16 vCPUs (AMD EPYC).", "r²SCAN+rVV10 relaxation of a slab in our DFT code, 3 runs (20 to 68 atoms): 23 to 516 s each on 16 vCPUs (AMD EPYC, Intel Xeon).", "r²SCAN+rVV10 single point of a slab in our DFT code, 3 runs (20 to 68 atoms): 41 to 180 s each on 16 vCPUs (AMD EPYC)."]}